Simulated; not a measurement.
{"title": "The residual resistivity of TiN (rock salt) with Cl on sites of N, 5.8 for each 100 of all its sites, which is 12% of its N sites", "composition, at.%": {"Ti": 50.0, "N": 44.2, "Cl": 5.8}, "the perfect crystal": "TiN (rock salt), Fm-3m (225)", "series": ["The residual resistivity of TiN (rock salt) with Cl on sites of N", "The residual resistivity of TiN (rock salt) with defects, about 6 for each 100 of all the crystal's sites", "The residual resistivity of nitrides with Cl on sites of N, about 6 for each 100 of all the crystal's sites"], "method": "The Kubo–Greenwood formula, summed by our own script on the levels and velocities of plane-wave PAW DFT in VASP 6.6.1, in r²SCAN, PBEsol and LDA, all on structures that PBEsol relaxed at 520 eV on 2×2×2 k-points. Each method has one self-consistent run on each cell, on 8 other inequivalent k-points, at 400 eV, with a Gaussian smearing of 0.1 eV and the PBE PAW datasets N, Cl and Ti_pv. The runs have no spin, and no moments were tried. A periodic cell conducts perfectly by itself, so each one's conductivity, as a mean over directions, was summed with an added scattering rate η of 0.1 to 0.5 eV (a Lorentzian's half width), and fitted to 1/(ρ + aη) + cη. The result is the cells' mean ρ, and the extrapolation is our own. The atoms are at rest, so it leaves out phonons, as well as grain boundaries, surfaces, spin–orbit coupling and localisation beyond the cell.", "structures found by": "Three supercells of different shapes each had 104 Ti and 104 N sites. In each, 12 random N atoms were replaced by Cl. Each cell was shaken and relaxed on the learned potential PET-MAD, and PBEsol then relaxed its atoms and its cell. The disorder is frozen in, and wasn't annealed. We didn't calculate whether the crystal would hold so much, or would hold it in this form, so a real film may instead have other defects, clusters or a second phase.", "our tests": "We compared about 680 of our results with about 3 defects for each 100 sites, in PBEsol, with the dilute limit by another method and program, which they needn't match exactly. In hosts with ample carriers, about 530 defects with no spin gave a median of 0.99 times that limit, with four fifths between 0.78 and 1.22 times, and all between 0.3 and 2.5. Another 70 weak scatterers, whose limit is under 5 µΩ·cm, gave 0.8 to 2.3 times, and 34 that were run with spin 0.2 to 1.9. In semimetals and other hosts with few carriers, 46 gave 0.1 to 3.3 times. That leaves out the cases that we call unresolved and ten whose guests lay in another place, and no larger amount was compared. The functionals share these errors, so their spread is no bound on them.", "lab check": "This method narrowly passed its lab check on crystals. r²SCAN (or PBEsol, for three with moments) was off by a factor of 1.32 on average, where our limit for passing is 1.35, against the measured residual resistivities of 21 crystals with 2 to 26% of vacancies or solutes. It gave 0.6 to 1.3 times the measured value, but 3.5 times for one nitride whose perfect crystal is unstable. It put in the right order all ten pairs that differ only in amount, and whose measured values differ by over 20%. None had interstitials or exchanged atoms, and none was of NiAl, TiN, Ru, Mo, Rh or Ir.", "results": {"r²SCAN": {"the residual resistivity, in µΩ·cm": 56.8, "the same from each cell alone, µΩ·cm": [61.1, 56.8, 52.5], "the same from η of 0.2 to 0.6 eV, µΩ·cm": 58.7, "the same for the perfect crystal, which should give zero, µΩ·cm": 0.2, "states at the Fermi level, per eV and atom": 0.45, "the perfect crystal's states there": 0.41}, "PBEsol": {"the residual resistivity, in µΩ·cm": 55.0, "the same from each cell alone, µΩ·cm": [58.6, 55.5, 51.0], "the same from η of 0.2 to 0.6 eV, µΩ·cm": 56.8, "the same for the perfect crystal, which should give zero, µΩ·cm": 0.2, "states at the Fermi level, per eV and atom": 0.46, "the perfect crystal's states there": 0.42}, "LDA": {"the residual resistivity, in µΩ·cm": 55.1, "the same from each cell alone, µΩ·cm": [58.8, 55.6, 51.0], "the same from η of 0.2 to 0.6 eV, µΩ·cm": 56.9, "the same for the perfect crystal, which should give zero, µΩ·cm": 0.2, "states at the Fermi level, per eV and atom": 0.46, "the perfect crystal's states there": 0.42}}, "the methods' range, as % of their mean": 3, "the resistivity over the number of defects for each 100 of all the sites, µΩ·cm": {"r²SCAN": 9.8, "PBEsol": 9.5, "LDA": 9.6}, "each element's rough share of the states at the Fermi level within the atoms' spheres, in r²SCAN, %": {"Ti": 91, "N": 8, "Cl": 1}, "the relaxed cells, in PBEsol": {"density, g/cm³": 5.34, "the perfect crystal's density, g/cm³": 5.51, "swelling over the perfect crystal with as many sites, % by volume (unsure by 0.5 points or more)": 7.2, "the largest principal strain of any cell against the perfect crystal, at equal volumes, % (unsure by up to 2 points)": 0.7, "rms move of the atoms from their sites, Å": 0.17, "shortest and typical distance from an atom of the first element to the nearest of the second, Å": {"Cl–Cl": [2.7, 2.9], "Cl–N": [2.79, 2.95], "Cl–Ti": [2.23, 2.3], "N–N": [2.85, 2.96], "N–Ti": [1.88, 2.02], "Ti–Ti": [2.52, 2.82]}}, "the first cell": {"vectors, Å": [[6.459, -8.621, 6.463], [-10.759, -6.459, 0.003], [4.312, -6.469, -10.782]], "atoms, Å": [["N", -2.16, -17.25, -4.27], ["N", -2.15, -8.6, -8.62], ["N", 8.56, -12.92, -2.03], ["N", 0.01, -17.22, -2.16], ["N", 2.14, -10.76, -6.43], ["N", 4.24, -8.7, -6.43], ["N", -4.29, -12.92, -6.46], ["N", -0.04, -15.02, -4.33], ["N", 2.14, -12.93, -4.29], ["N", 4.3, -10.77, -4.29], ["N", -4.3, -15.07, -4.33], ["N", 2.08, -15.07, -2.16], ["N", 4.28, -12.93, -2.15], ["N", 6.46, -10.69, -2.16], ["N", -2.13, -15.09, -2.09], ["N", -4.31, -8.62, -6.49], ["N", 4.3, -15.08, -0.07], ["N", 6.39, -12.93, -0.01], ["N", -2.13, -17.25, 0.0], ["N", -2.07, -10.64, -6.48], ["N", 0.01, -8.59, -6.48], ["N", 2.18, -6.45, -6.5], ["N", -2.15, -12.93, -4.32], ["N", 0.0, -10.78, -4.38], ["N", 2.16, -8.61, -4.31], ["N", 4.33, -6.47, -4.31], ["N", -4.31, -10.79, -4.34], ["N", 0.0, -12.94, -2.17], ["N", 2.13, -10.85, -2.14], ["N", 4.32, -8.61, -2.16], ["N", -4.21, -12.97, -2.18], ["N", 0.01, -15.09, -0.02], ["N", 2.15, -12.91, -0.02], ["N", 4.41, -10.78, -0.08], ["N", -4.24, -15.09, -0.02], ["N", -4.31, -6.47, -4.43], ["N", 4.31, -12.92, 2.08], ["N", 6.51, -10.79, 2.13], ["N", -2.12, -15.09, 2.11], ["N", -2.18, -8.62, -4.35], ["N", 0.0, -6.47, -4.37], ["N", 2.18, -4.32, -4.3], ["N", -6.44, -8.65, -4.33], ["N", -2.13, -10.89, -2.15], ["N", -0.01, -8.64, -2.33], ["N", -6.47, -10.8, -2.07], ["N", -2.11, -12.94, -0.02], ["N", 2.21, -8.62, -0.01], ["N", 4.45, -6.49, -0.06], ["N", -4.35, -10.87, -0.02], ["N", 0.02, -13.01, 2.13], ["N", 2.17, -10.78, 2.14], ["N", 4.46, -8.64, 2.06], ["N", -4.24, -12.94, 2.03], ["N", -6.54, -6.47, -2.15], ["N", 2.14, -12.95, 4.29], ["N", -4.22, -15.04, 4.26], ["N", -4.34, -8.64, -2.19], ["N", 0.03, -4.26, -2.18], ["N", -8.54, -8.54, -2.16], ["N", -2.21, -8.66, -0.02], ["N", 2.16, -4.32, 0.03], ["N", -6.45, -8.6, -0.06], ["N", -2.12, -10.79, 2.14], ["N", 2.15, -6.48, 2.28], ["N", -6.45, -10.78, 2.12], ["N", -2.08, -12.94, 4.3], ["N", -0.1, -10.77, 4.42], ["N", 2.18, -8.63, 4.23], ["N", 0.05, -17.27, -6.47], ["N", -6.41, -4.31, 0.01], ["N", 6.48, -17.15, -4.33], ["N", 8.62, -15.05, -4.26], ["N", -2.16, -4.28, 0.04], ["N", -0.03, -2.13, -0.02], ["N", -8.69, -6.44, 0.01], ["N", -4.38, -8.6, 2.13], ["N", -2.16, -6.49, 2.33], ["N", 0.0, -4.22, 2.18], ["N", -4.27, -15.08, -8.61], ["N", 2.2, -15.09, -6.44], ["N", 4.22, -12.91, -6.37], ["N", 6.45, -10.78, -6.45], ["N", 2.13, -17.23, -4.3], ["N", 4.29, -15.08, -4.24], ["N", 6.36, -12.94, -4.28], ["N", -2.16, -12.92, -8.61], ["N", 0.01, -10.85, -8.62], ["N", 2.13, -8.59, -8.51], ["N", -6.36, -12.92, -8.6], ["N", -4.25, -10.77, -8.61], ["N", 0.0, -12.93, -6.4], ["Cl", 6.46, -15.07, -2.19], ["Cl", -6.46, -10.78, -6.38], ["Cl", 2.17, -6.48, -2.08], ["Cl", 0.05, -10.79, 0.06], ["Cl", 4.26, -10.87, 4.41], ["Cl", -2.36, -6.66, -1.97], ["Cl", 0.22, -6.38, -0.03], ["Cl", 0.05, -8.62, 2.05], ["Cl", 4.29, -6.46, 4.44], ["Cl", -0.09, -19.37, -4.49], ["Cl", -4.34, -6.47, -0.04], ["Cl", -2.15, -14.91, -6.45], ["Ti", 6.21, -12.89, -6.5], ["Ti", 2.33, -19.35, -4.25], ["Ti", 4.31, -17.22, -4.28], ["Ti", 6.5, -15.12, -4.6], ["Ti", 8.31, -12.9, -3.97], ["Ti", -0.03, -12.89, -8.36], ["Ti", 2.15, -10.78, -8.55], ["Ti", 4.34, -8.64, -8.61], ["Ti", -2.06, -17.16, -6.54], ["Ti", 0.22, -15.16, -6.47], ["Ti", 2.17, -12.91, -6.43], ["Ti", 4.27, -10.75, -6.38], ["Ti", -0.02, -16.99, -4.27], ["Ti", 2.13, -15.08, -4.3], ["Ti", 4.3, -12.94, -4.26], ["Ti", 6.46, -10.74, -4.33], ["Ti", 0.08, -19.37, -2.21], ["Ti", 2.13, -17.28, -2.15], ["Ti", 4.03, -15.08, -2.19], ["Ti", 6.39, -12.63, -2.13], ["Ti", -4.31, -12.91, -8.56], ["Ti", -2.14, -10.77, -8.66], ["Ti", -0.02, -8.87, -8.59], ["Ti", 2.45, -6.42, -8.53], ["Ti", -4.52, -15.14, -6.46], ["Ti", -2.16, -12.61, -6.45], ["Ti", 0.0, -10.74, -6.44], ["Ti", 2.15, -8.63, -6.48], ["Ti", 4.35, -6.71, -6.43], ["Ti", -2.19, -15.12, -4.06], ["Ti", -0.02, -12.98, -4.35], ["Ti", 2.17, -10.78, -4.31], ["Ti", 4.31, -8.61, -4.26], ["Ti", -2.1, -17.23, -2.12], ["Ti", 0.04, -15.09, -2.18], ["Ti", 2.13, -12.86, -2.15], ["Ti", 4.28, -10.75, -2.19], ["Ti", 0.01, -17.0, -0.04], ["Ti", 2.15, -15.08, 0.01], ["Ti", 4.34, -12.98, -0.02], ["Ti", 6.47, -10.73, 0.01], ["Ti", -4.06, -10.73, -6.51], ["Ti", -2.13, -8.61, -6.48], ["Ti", -0.01, -6.47, -6.27], ["Ti", 8.34, -12.92, -0.02], ["Ti", -4.27, -12.92, -4.38], ["Ti", -2.16, -10.78, -4.32], ["Ti", 0.01, -8.64, -4.32], ["Ti", 2.2, -6.46, -4.53], ["Ti", -4.28, -15.14, -2.18], ["Ti", -2.14, -12.91, -2.16], ["Ti", 0.01, -10.82, -2.42], ["Ti", 2.19, -8.9, -2.18], ["Ti", 4.6, -6.49, -2.21], ["Ti", -2.14, -15.1, -0.04], ["Ti", 0.0, -13.17, -0.05], ["Ti", 2.44, -10.76, 0.0], ["Ti", 4.38, -8.61, -0.05], ["Ti", -2.08, -17.26, 2.11], ["Ti", -0.01, -15.07, 2.13], ["Ti", 2.16, -12.88, 2.1], ["Ti", 4.36, -10.78, 1.95], ["Ti", -6.44, -10.81, -4.01], ["Ti", -4.34, -8.68, -4.35], ["Ti", -2.18, -6.44, -4.47], ["Ti", 0.01, -4.27, -4.3], ["Ti", -4.3, -10.81, -2.2], ["Ti", -2.21, -8.96, -2.29], ["Ti", -0.15, -6.41, -2.44], ["Ti", 2.12, -4.06, -2.13], ["Ti", -4.25, -12.95, 0.01], ["Ti", -2.38, -10.8, 0.02], ["Ti", -0.2, -8.55, -0.41], ["Ti", 2.49, -6.53, 0.34], ["Ti", -4.26, -15.12, 2.11], ["Ti", -2.08, -12.94, 2.08], ["Ti", 0.0, -11.05, 2.44], ["Ti", 2.47, -8.69, 2.2], ["Ti", 4.38, -6.47, 2.01], ["Ti", -2.14, -15.11, 4.25], ["Ti", -0.02, -12.95, 4.34], ["Ti", 1.89, -10.79, 4.27], ["Ti", 4.47, -8.66, 4.15], ["Ti", -6.45, -8.61, -2.13], ["Ti", -4.59, -6.41, -2.5], ["Ti", -2.05, -4.48, -2.32], ["Ti", 0.23, -2.1, -2.25], ["Ti", -6.45, -10.79, -0.03], ["Ti", -4.28, -8.88, -0.04], ["Ti", -2.02, -6.46, 0.37], ["Ti", -0.07, -4.04, -0.06], ["Ti", -4.32, -10.77, 2.17], ["Ti", -2.41, -8.68, 2.16], ["Ti", -0.05, -6.17, 2.39], ["Ti", 2.18, -4.27, 2.19], ["Ti", -4.02, -12.93, 3.97], ["Ti", -2.15, -10.78, 4.32], ["Ti", 4.23, -15.07, -6.24], ["Ti", -8.6, -8.61, 0.04], ["Ti", -6.72, -6.44, 0.05], ["Ti", -4.26, -4.05, -0.02], ["Ti", -2.2, -2.08, 0.34], ["Ti", 0.04, -0.2, 0.01], ["Ti", -6.43, -8.66, 1.93]]}, "run_times": ["relaxations with the learned potential PET-MAD, and not DFT, 4 runs (208 atoms): 31 to 52 s each on 4 vCPUs (AMD EPYC).", "PBEsol relaxation, in VASP, 4 runs (208 atoms): 1,105 to 5,780 s each on 32 vCPUs (AMD EPYC, Intel Xeon).", "r²SCAN single point with optical matrix elements, in VASP, 6 runs (208 atoms): 2,061 to 3,490 s each on 32 vCPUs (AMD EPYC).", "PBEsol single point with optical matrix elements, in VASP, 6 runs (208 atoms): 1,617 to 3,376 s each on 32 vCPUs (AMD EPYC, Intel Xeon).", "LDA single point with optical matrix elements, in VASP, 6 runs (208 atoms): 1,500 to 3,651 s each on 32 vCPUs (AMD EPYC, Intel Xeon)."]}